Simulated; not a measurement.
{"formula": "KCoAlCl6", "space_group": "C2", "property": "magnetic ground state among collinear orders", "method": {"name": "r²SCAN+U+rVV10 (U = 2.3 eV on Co)", "program": "dft", "known_error": "On oxides and halides with a U in our tests, it told rightly whether a magnet has a net moment or is an antiferromagnet in 158 of 184, missed measured ordered moments by 0.3 μB on average, and gave an order to 10 of 11 that really have none. Its competing phases and elements may have used any of our builds. Put on one zero, their energies agreed within 0.13 meV per atom in nine of ten, but about one magnetic run in fifty ended in another state."}, "notes": ["The moments are spins alone, and a site's is that within a sphere whose radius is about 0.4 of its atom's shortest bond.", "A label such as Cl3 counts that element's sites, in the structure's order.", "The crystal's structure is within 0.1 Å of space group P312.", "In our tests on five chlorides and bromides, the gap in r²SCAN with a U was up to 1.5 eV too narrow.", "With a U, an order of the d orbitals can distort a crystal far more than it really does."], "caution": "Some of these results are doubtful; see the notes after them.", "structure": {"cell": {"a": 6.18, "b": 10.74, "c": 6.827, "beta": 90.12}, "sites": [["K", "2a", 0, 0, 0], ["Co", "2b", 0, 0.6669, 0.5], ["Al", "2b", 0, 0.3339, 0.5], ["Cl", "4c", 0.1285, 0.4935, 0.6997], ["Cl", "4c", 0.1727, 0.1872, 0.6979], ["Cl", "4c", 0.1926, 0.8205, 0.6963]], "relaxed_in": "r²SCAN+U+rVV10 (U = 2.3 eV on Co)", "starting_structure": "a calculated one from the Alexandria database"}, "values": {"magnetic_order": "antiferromagnetic", "kind_of_order_is_decided_in_this_method": false, "net_moment_μB_per_formula_unit": 0.0, "site_moments_μB": {"Co": [2.67, -2.67], "Cl3": [0.03, -0.03], "Cl2": [0.03, -0.03], "Cl1": [0.03, -0.03]}, "list_of_orders": [{"order": "the ground state's order (spins opposed in all of the Co–Co pairs at 6.18 Å, half at 6.20 Å and none at 6.83 Å)", "energy_meV_per_magnetic_atom": -0.4}, {"order": "spins opposed in all of the Co–Co pairs at 6.18 Å, half at 6.20 Å and all at 6.83 Å", "energy_meV_per_magnetic_atom": -0.4}, {"order": "spins opposed in none of the Co–Co pairs at 6.18 Å, all at 6.20 Å and none at 6.83 Å", "energy_meV_per_magnetic_atom": -0.2}, {"order": "spins opposed in none of the Co–Co pairs at 6.18 Å, all at 6.20 Å and all at 6.83 Å", "energy_meV_per_magnetic_atom": -0.1}, {"order": "parallel spins", "energy_meV_per_magnetic_atom": 0}]}, "ground_state": {"method": "r²SCAN+U+rVV10", "program": "dft", "energy_above_hull_meV_per_atom": 50}, "notes_on_the_results": {"notes": ["By their coarse meshes of k-points, the list's energies can be several meV off.", "The lowest orders that were compared lie within 1 meV per magnetic atom of each other, so in this method the crystal would order only below about 10 K, if at all, unless other pairs of spins couple more strongly.", "The crystal's relaxation began in space group P312 with 9 atoms in the primitive cell, and didn't keep that symmetry.", "The magnetic order is undecided, since the lowest states are too close to rank with confidence. One of them has a net moment of 3.0 μB per formula unit, and the values are for another. Spins are opposed in all of the Co–Co pairs at 6.18 Å and in half at 6.20 Å. The spins form alternating (110) layers, 5.4 Å apart. With its spins parallel, the net moment is 3.00 μB per formula unit, which counts the spin outside the spheres too.", "This is the lowest state found from seven collinear starts. The list's distances and energies, per Co, are from rougher runs with fewer k-points, on the structure relaxed from parallel spins. With the full k-points, and relaxed only where that promised a gain, this state lies 0.4 meV per Co below parallel spins. Relaxing this order promised next to no gain, so its structure is the one to which the parallel start relaxed. The list leaves out further states, from 0.0 up.", "The electrons with a U may settle in several states, and this is the lowest that a search found in this cell. The orbitals with a U have less symmetry than the starting structure, and the atoms were free to follow. A run that starts from free atoms' orbitals, with high parallel spins, ends instead in a metal. That lies 103 meV per atom above the lowest state that a search of the orbitals finds, with both on a starting guess that a learned potential had relaxed and DFT hadn't."]}}